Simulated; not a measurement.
{"formula": "W2MoS6", "space_group": "P3m1", "property": "Seebeck coefficient against doping and temperature", "of": {"carriers": "electrons"}, "method": {"name": "Boltzmann equation at a constant relaxation time, on r²SCAN's bands with spin–orbit coupling and without rVV10", "program": "The DFT code and BoltzTraP2 26.3.1", "known_error": "In our tests on 18 doped crystals with gaps under 1 eV in r²SCAN, it missed 76 measured coefficients by 24 μV/K in the median, and nine in ten by under 100. Our checks add no k-points between the lines that a note describes, so a value can occasionally be off by several times what they show, above all where many bands cross near an edge, as in a supercell."}, "notes": ["Each mass is that of one parabolic band with as many electrons and the same conductivity or Seebeck coefficient. Those are of the electrons alone, and count the undoped crystal's own among them.", "While one sign of carrier conducts, the coefficient depends on how the relaxation time changes with energy, and not on its length. The second set of values has scattering in proportion to the density of states, which in doped crystals missed measurements by more, nearly always falling short, and sometimes had the wrong sign.", "Doping only moves the Fermi level in the static crystal's bands, which is crude at 10²¹ per cm³. Phonon drag and polarons are left out, and whether the crystal can be so doped or so heated isn't calculated."], "caution": "Some of these results are doubtful; see the notes after them.", "values": {"net_doping_per_cm3": [1e+18, 1e+19, 1e+20, 1e+21], "seebeck_coefficient_microvolt_per_K": {"300 K": [-515, -318, -135, -62], "600 K": [-627, -430, -244, -108], "900 K": [-609, -502, -311, -145]}, "seebeck_coefficient_with_scattering_by_density_of_states_microvolt_per_K": {"300 K": [-492, -294, -94, -20], "600 K": [-553, -355, -159, -32], "900 K": [-399, -407, -215, -58]}, "seebeck_coefficient_by_axis_microvolt_per_K": {"a": {"300 K": [-514, -316, -131, -64], "600 K": [-622, -425, -239, -109], "900 K": [-608, -499, -308, -145]}, "c": {"300 K": [-910, -704, -431, -43], "600 K": [-768, -568, -352, -101], "900 K": [-619, -564, -362, -152]}}, "conductivity_over_relaxation_time_1e18_per_ohm_m_s": {"300 K": [0.039, 0.39, 3.7, 29], "600 K": [0.034, 0.34, 3.3, 26], "900 K": [0.032, 0.29, 2.8, 23]}, "conductivity_over_relaxation_time_by_axis_1e18_per_ohm_m_s": {"a": {"300 K": [0.059, 0.58, 5.5, 40], "600 K": [0.05, 0.49, 4.7, 37], "900 K": [0.046, 0.41, 4.0, 33]}, "c": {"300 K": [0.00045, 0.0049, 0.12, 7.2], "600 K": [0.0031, 0.032, 0.39, 5.5], "900 K": [0.0049, 0.042, 0.44, 4.6]}}, "undoped_seebeck_coefficient_microvolt_per_K": {"600 K": -134, "900 K": -64}, "undoped_seebeck_coefficient_with_scattering_by_density_of_states_microvolt_per_K": {"600 K": 269, "900 K": 301}, "undoped_seebeck_coefficient_by_axis_microvolt_per_K": {"a": {"600 K": -166, "900 K": -74}, "c": {"600 K": 348, "900 K": null}}, "undoped_conductivity_over_relaxation_time_1e18_per_ohm_m_s": {"600 K": 0.00035, "900 K": 0.015}, "undoped_conductivity_over_relaxation_time_by_axis_1e18_per_ohm_m_s": {"a": {"600 K": 0.00049, "900 K": 0.021}, "c": {"600 K": 6.4e-05, "900 K": 0.0028}}, "undoped_carriers_of_each_sign_per_cm3": {"600 K": 5500000000000000.0, "900 K": 2.7e+17}, "fermi_level_above_the_conduction_band_bottom_eV": {"300 K": [-0.1, -0.04, 0.04, 0.21], "600 K": [-0.25, -0.13, 0.0, 0.19], "900 K": [-0.43, -0.26, -0.07, 0.15]}, "conductivity_mass_in_electron_masses": {"300 K": [0.72, 0.72, 0.76, 0.97], "600 K": [0.83, 0.83, 0.86, 1.1], "900 K": [0.98, 0.98, 1.0, 1.2]}, "seebeck_mass_in_electron_masses": {"300 K": [1.2, 1.2, 1.1, 2.1], "600 K": [1.4, 1.4, 1.5, 2.0], "900 K": [1.7, 1.7, 1.7, 1.9]}, "highest_power_factor_over_relaxation_time_1e10_W_per_m_K2_s": {"300 K": 12, "600 K": 32, "900 K": 49}, "doping_at_that_power_factor_per_cm3": {"300 K": 7e+20, "600 K": 7e+20, "900 K": 9e+20}, "seebeck_coefficient_at_that_power_factor_microvolt_per_K": {"300 K": -78, "600 K": -124, "900 K": -150}, "with_a_coefficient_of_at_least_100_microvolt_per_K": {"highest_power_factor_over_relaxation_time_1e10_W_per_m_K2_s": {"300 K": 7.8}, "doping_at_that_power_factor_per_cm3": {"300 K": 2e+20}, "seebeck_coefficient_at_that_power_factor_microvolt_per_K": {"300 K": -100}}, "gap_of_these_bands_eV": 1.0}, "structure": {"cell": {"a": 3.17, "c": 19.295}, "sites": [["W", "1a", 0, 0, 0], ["W", "1b", "1/3", "2/3", 0.3237], ["Mo", "1a", 0, 0, 0.6467], ["S", "1a", 0, 0, 0.2427], ["S", "1a", 0, 0, 0.4047], ["S", "1b", "1/3", "2/3", 0.081], ["S", "1b", "1/3", "2/3", 0.566], ["S", "1b", "1/3", "2/3", 0.7274], ["S", "1b", "1/3", "2/3", 0.919]], "relaxed_in": "r²SCAN+rVV10", "starting_structure": "a calculated one from the Alexandria database"}, "ground_state": {"method": "r²SCAN+rVV10", "program": "dft", "energy_above_hull_meV_per_atom": 8, "magnetic_order": "none"}, "notes_on_the_results": {"notes": ["The undoped crystal's own electrons and holes change the coefficient by 10 μV/K or more up to 10¹⁸ per cm³ at 900 K, and the second set's often at heavier doping and lower temperature too. Those values hang on the gap, and on giving electrons and holes the same relaxation time. r²SCAN usually makes a gap too narrow. HSE06 gives these bands a gap of 1.35 eV.", "The bands have a gap of 1.00 eV, against a gap of 1.02 eV without spin–orbit coupling.", "The sums count the calculated bands' states within 1.2 eV of the band edges, with BoltzTraP2's limit on the Fermi function's argument (fd._FD_XMAX) set to 60. For the second set, our script finds the mean squared velocity at each energy in bins of 0.005 meV, on up to eight randomly shifted k-meshes.", "BoltzTraP2 interpolated the bands from 392 k-points that symmetry leaves distinct, and misses further points near the edges by about 1 meV. The crystal's lattice planes lie up to 19.3 Å apart, so each k-point near a band edge was put on a line of 16 across the zone, at right angles to those planes. As a check, the sums were repeated with lines of half as many, and with a Fourier series that is smoother from one line to the next, each time with other random shifts. That changes the given tables of Seebeck coefficients and conductivities by 4% or less, with a coefficient's size taken as at least 86 μV/K and at most 500. Any that it changes by over 5%, or doesn't give, is null, as is an axis's coefficient wherever its conductivity is. So is any mass or power factor that rests on one, or itself changes by over 10%, or whose best doping isn't settled.", "The undoped values hang on the gap, and the coefficient above all on the assumption that electrons and holes have the same relaxation time. At 600 and 900 K the two sets disagree even in its sign, so the bands alone don't settle it. At 600 K they hold only for a perfect crystal, since a real one's defects can outnumber so few carriers. At 300 K so few carriers cross the gap that they aren't given.", "The values without an axis are for grains of all orientations side by side. It can conduct under 5% as well along c as it does at best, so the coefficient there is of little use, and a few carriers of the other sign can set it.", "The highest power factor is sought among the dopings of 10¹⁷ to 10²¹ per cm³ that give the coefficient the carriers' own sign, and leave the Fermi level within 0.5 eV of the gap. At 300 K its coefficient is under 100 μV/K in size, so the carriers' own conduction of heat would leave a poor thermoelectric.", "The remaining notes are on the crystal's structure and ground state.", "At its size, the gap in r²SCAN+rVV10 is typically 20 to 40% too narrow, by our tests, and can be under half the real one."]}, "run_times": {"this_property": ["r²SCAN single point, 2 runs (9 atoms): 13 s (98 k-points) and 17 s (288 k-points) on 4 vCPUs (AMD EPYC).", "r²SCAN single point with band energies, 2 runs (9 atoms, 98 k-points): 8 s (bands at 16 k-points) and 17 s (bands at 72 k-points) on 4 vCPUs (AMD EPYC).", "r²SCAN+SOC single point with band energies, 3 runs (9 atoms, 98 k-points): from 5 s (bands at 10 k-points) to 16 s (bands at 72 k-points) on 16 vCPUs, summing to 35 s.", "r²SCAN+SOC single point with band energies, 2 runs (9 atoms, 98 k-points, bands at 157 k-points): 2.0 to 3.2 min each on 4 vCPUs (Intel Xeon).", "BoltzTraP2, band interpolation and Boltzmann transport, 3 runs (9 atoms, 16 bands): from 18 s (200 irreducible k-points) to 47 s (392 irreducible k-points) on 4 vCPUs (AMD EPYC), summing to 1.7 min.", "Together these used 41 vCPU-minutes."]}}